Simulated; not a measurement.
{"formula": "Rb5GeP3", "space_group": "Pnma", "property": "effective masses", "method": {"name": "r²SCAN+rVV10 without spin–orbit coupling or phonons, as the bare bands' conductivity masses, averaged over each edge's carriers at 300 K", "program": "The DFT code and BoltzTraP2 26.3.1", "known_error": "We have no test on bands as narrow as its holes', whose masses depend strongly on the functional, and whose real carriers often hop as small polarons, while in our tests the electrons' masses of 12 semiconductors were 8% off HSE06's."}, "notes": ["A carrier's mass is the harmonic mean over directions.", "The distance to the next band is the least at one k-point, among the states within 0.1 eV of the edge.", "Coordinates of k are in the reciprocal axes of the conventional cell."], "caution": "The crystal's structure or ground state is in some doubt; see the notes after the results.", "values": {"electron_mass_mₑ": 1.2, "electron_masses_by_direction_mₑ": {"along b": 0.94, "along a": 0.95, "along c": 2.1}, "electron_density_of_states_mass_mₑ": 1.7, "effective_density_of_conduction_states_at_300_K_per_cm3": 5.3e+19, "conduction_bottom_at": "zone-boundary point k = (0, 0.5, 0)", "distance_to_the_next_conduction_band_eV": 0.0, "hole_mass_mₑ": 3.2, "hole_masses_by_direction_mₑ": {"along b": 2.2, "along c": 2.8, "along a": 8.9}, "hole_density_of_states_mass_mₑ": 4.3, "effective_density_of_valence_states_at_300_K_per_cm3": 2.2e+20, "valence_top_at": "near k = (0.33, 0, 0)", "distance_to_the_next_valence_band_eV": 0.0}, "structure": {"cell": {"a": 13.851, "b": 5.534, "c": 15.164}, "sites": [["Rb", "4c", 0.0539, 0.25, 0.1529], ["Rb", "4c", 0.066, 0.25, 0.4459], ["Rb", "4c", 0.1167, 0.25, 0.6828], ["Rb", "4c", 0.2807, 0.25, 0.287], ["Rb", "4c", 0.3553, 0.25, 0.5455], ["Ge", "4c", 0.2614, 0.25, 0.9261], ["P", "4c", 0.1, 0.25, 0.9057], ["P", "4c", 0.3135, 0.25, 0.0672], ["P", "4c", 0.3665, 0.25, 0.8107]], "relaxed_in": "r²SCAN+rVV10", "starting_structure": "a measured one from the Crystallography Open Database"}, "ground_state": {"method": "r²SCAN+rVV10", "program": "dft", "energy_above_hull_meV_per_atom": 0, "magnetic_order": "none"}, "notes_on_the_results": {"notes": ["Two bands meet at the conduction bottom, to within 5 meV.", "The remaining notes are on the crystal's structure and ground state.", "At its size, the gap in r²SCAN+rVV10 is typically 20 to 40% too narrow, by our tests, and can be under half the real one."]}, "run_times": {"this_property": ["r²SCAN+rVV10 single point with band energies, 7 runs (36 atoms, 8 k-points): from 13 s (bands at 1 k-point) to 2.2 min (bands at 320 k-points) on 16 vCPUs (AMD EPYC), summing to 8.6 min.", "BoltzTraP2, band interpolation and Boltzmann transport (36 atoms, 10 bands, 384 irreducible k-points): 10 s on 4 vCPUs (AMD EPYC).", "Together these used 2.3 vCPU-hours."]}}